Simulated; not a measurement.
{"formula": "Na3UGe2Te6", "space_group": "C2/m", "property": "refractive index and optical absorption", "method": {"name": "r²SCAN+rVV10 by independent particles, moved to HSE06's gap, without excitons, local fields, phonons or spin–orbit coupling", "program": "dft", "known_error": "We have no test on magnets, and in our tests on 54 other crystals with direct gaps over 1.2 eV, it missed the refractive index measured below the gap by 3% on average."}, "notes": ["Spin–orbit coupling, which is left out, splits a partly filled f shell, and may change the gap and this spectrum markedly.", "The onsets share the error of HSE06's gap. We have no test on such magnets, and in our tests on four magnetic dioxides of actinides HSE06 missed the measured gap by 0.3 eV on average.", "The remaining notes are on the crystal's structure and ground state.", "A partly filled 5f shell has several states in r²SCAN, and a calculation can end in one that is up to 0.1 eV per atom above the lowest, with another gap and another ranking of the magnetic orders.", "The ground state's moments on uranium are the spins alone, without the orbital moments that spin–orbit coupling brings. The real moments on uranium, and their order, may be quite different, or they may vanish.", "With moments on an open 5f shell, the gap in r²SCAN+rVV10 was typically one to two thirds of HSE06's in our tests, both without spin–orbit coupling, which may narrow them.", "r²SCAN+rVV10 can choose the wrong magnetic order, or give one to a crystal that really has none."], "caution": "The crystal's structure or ground state is in some doubt; see the notes after the results.", "structure": {"cell": {"a": 7.547, "b": 13.076, "c": 7.686, "beta": 109.07}, "sites": [["Na", "2a", 0, 0, 0], ["Na", "4g", 0, 0.3318, 0], ["U", "2d", 0, 0.5, 0.5], ["Ge", "4h", 0, 0.1663, 0.5], ["Te", "4i", 0.2421, 0, 0.7241], ["Te", "8j", 0.241, 0.3337, 0.7243]], "relaxed_in": "r²SCAN+rVV10", "starting_structure": "a calculated one from the Alexandria database"}, "values": {"refractive_index_at_long_wavelengths": 3.45, "electronic_permittivity": 11.9, "refractive_index_at_589_nm": 3.64, "refractive_index_at_589_nm_by_polarisation": {"nearly perpendicular to the ab plane": 3.07, "at 4° from a": 3.88, "along b": 3.94}, "birefringence_at_long_wavelengths": 0.718, "birefringence_at_589_nm": 0.866, "abbe_number": null, "onset_of_direct_absorption_at_1_per_μm_eV": 1.03, "onset_above_band_gap_eV": 0.13, "onset_of_direct_absorption_at_10_per_μm_eV": 1.58, "direct_absorption_at_589_nm_per_μm": 19, "efficiency_of_an_ideal_solar_cell_0.5_μm_thick_by_direct_absorption_percent": 26.3}, "ground_state": {"method": "r²SCAN+rVV10", "program": "dft", "energy_above_hull_meV_per_atom": 47, "magnetic_order": "antiferromagnetic"}, "notes_on_the_results": {"notes": ["Every transition is moved up by 0.32 eV, which makes the least direct gap 1.00 eV, as in HSE06. The band gap in HSE06 is 0.90 eV, and without phonons nothing is absorbed between the two.", "The transition across r²SCAN+rVV10's least direct gap is weak: its Kane energy 2|p|²/m is 0.01 eV, as a mean over polarisations. The first transition at that point whose mean Kane energy is 1 eV or more lies 2.01 eV higher.", "Some polarisation reaches 1 per μm at 1.01 eV, and at 1.16 eV all of them do, a spread of 0.16 eV. The first polarisation lies along b and the last perpendicular to the ab plane, 90° apart.", "Up to 8 eV, the mean ε₂, smoothed by 0.1 eV, has peaks of 14 at 3.1 eV, 18 at 4.2 eV and 5.7 at 6.5 eV.", "Light of 589 nm lies above the direct gap, so the index there is the real part of a complex one, which we haven't tested and which can change fast with the wavelength. The mean index doesn't rise from 656 nm to 486, where it is 3.80 and 3.71, so it has no Abbe number.", "Sunlight (AM1.5G) offers 52.1 mA/cm² above the band gap of 0.90 eV, of which a film 500 nm thick on a mirror, with no reflection at its front, absorbs 47.0 by direct transitions. With only the radiative loss of a perfect absorber with that gap, a film's efficiency would be 26.3%.", "In a magnet one shift for all transitions is crude, and those within an ion's own shell, which colour many such crystals, are missing. With uranium, spin–orbit coupling could lower the edge by anything from almost nothing to about 1.2 eV, and no value from this spectrum is corrected for that. If p, d or f levels of uranium and Te form a band edge, spin–orbit coupling mixes them, which can brighten a weak or forbidden transition, though not one that parity forbids, and can shrink the spread between polarisations. r²SCAN+rVV10 misplaces the f levels of uranium, so the transitions from or to them are unreliable.", "The remaining notes are on the crystal's structure and ground state.", "The ground state's band edges weren't searched for again with spin–orbit coupling, so its gap with that may be too wide."]}, "run_times": {"this_property": ["HSE06 single point with band energies, 2 runs (24 atoms, 12 k-points, bands at 5 k-points, spin-polarised): 17 to 34 min each on 32 vCPUs (Intel Xeon).", "PBEsol+U single point, 2 runs (24 atoms, 4 k-points, spin-polarised): 36 s to 12 min each on 4 vCPUs (Intel Xeon).", "PBEsol+U search for the lowest filling of the orbitals (24 atoms, 4 k-points, spin-polarised, light settings): 14 min on 4 vCPUs (Intel Xeon).", "r²SCAN+rVV10 single point with independent-particle optics, 2 runs (24 atoms, 75 k-points, spin-polarised): 4.4 min (1 k-point for the optics, 62 empty bands) and 82 min (150 empty bands, k·p interpolation between the k-points) on 16 vCPUs (Intel Xeon).", "Together these used 53 vCPU-hours."]}}